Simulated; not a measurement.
{"formula": "La2Pd5Zn5", "space_group": "Pmmm", "property": "electric field gradients and quadrupole couplings", "method": {"name": "r²SCAN", "program": "our DFT code", "known_error": "In our tests on 74 crystals, 83 quadrupole couplings of various elements lay typically 10% from the measured ones, and within 25% four times in five, though small ones can be far off."}, "notes": ["The gradients are for atoms at rest. Vzz is the tensor's principal value of largest size. A coupling is the size of eQVzz/h, for the isotope's tabulated quadrupole moment Q (Stone, IAEA, INDC(NDS)-0833, 2021). A site's number counts its element's sites in the structure's order."], "caution": "Some of these results are doubtful; see the notes after them.", "structure": {"cell": {"a": 4.315, "b": 5.33, "c": 9.434}, "sites": [["La", "1a", 0, 0, 0], ["La", "1g", 0, 0.5, 0.5], ["Pd", "1d", 0.5, 0, 0.5], ["Pd", "2q", 0, 0, 0.317], ["Pd", "2r", 0, 0.5, 0.1663], ["Zn", "1f", 0.5, 0.5, 0], ["Zn", "4v", 0.5, 0.2499, 0.2526]], "relaxed_in": "r²SCAN", "starting_structure": "a calculated one from the Alexandria database"}, "values": {"sites": {"La1": {"Vzz_1e21_V_per_m2": 17.5, "asymmetry": 0.2, "Vzz_axis": "along a", "isotope": "139La", "quadrupole_coupling_size_MHz": 87.4, "highest_NQR_line_MHz": 18.7}, "La2": {"Vzz_1e21_V_per_m2": 16.7, "asymmetry": 0.12, "Vzz_axis": "along a", "isotope": "139La", "quadrupole_coupling_size_MHz": 83.1, "highest_NQR_line_MHz": 17.8}, "Pd1": {"Vzz_1e21_V_per_m2": 7.93, "asymmetry": 0.64, "isotope": "105Pd", "quadrupole_coupling_size_MHz": 127, "highest_NQR_line_MHz": 35.5}, "Pd2": {"Vzz_1e21_V_per_m2": 5.87, "asymmetry": 0.07, "isotope": "105Pd", "quadrupole_coupling_size_MHz": 93.7, "highest_NQR_line_MHz": 28.1}, "Pd3": {"Vzz_1e21_V_per_m2": 0.49, "asymmetry": 0.75, "isotope": "105Pd", "quadrupole_coupling_size_MHz": 7.79, "highest_NQR_line_MHz": 2.15}, "Zn1": {"Vzz_1e21_V_per_m2": 5.6, "asymmetry": 0.73, "isotope": "67Zn", "quadrupole_coupling_size_MHz": 16.5, "highest_NQR_line_MHz": 4.56}, "Zn2": {"Vzz_1e21_V_per_m2": 6.42, "asymmetry": 0.37, "isotope": "67Zn", "quadrupole_coupling_size_MHz": 18.9, "highest_NQR_line_MHz": 5.54}}}, "ground_state": {"method": "r²SCAN", "program": "our DFT code", "energy_above_hull_meV_per_atom": 13, "magnetic_order": "none"}, "notes_on_the_results": {"notes": ["The gradient at Pd1, Pd2 and Pd3 is what is left of large parts that cancel. In our repeats of gradients over 0.3 × 10²¹ V/m² that passed our other checks, our DFT code's and VASP's sizes differed by over a quarter at 3 of 36 sites of Pd and 12 of 55 of Pt.", "At Pd1, Pd2, Pd3, Zn1 and Zn2, a coarser mesh of k-points may change the gradient by up to a quarter, or by 0.04 × 10²¹ V/m² where it is small."]}, "run_times": {"this_property": ["Our DFT code, r²SCAN single point with electric field gradients (12 atoms, 880 k-points): 20 s on 16 vCPUs (AMD EPYC).", "Our DFT code, r²SCAN single point with electric field gradients (12 atoms, 392 k-points): 39 s on 4 vCPUs (AMD EPYC).", "Together these used 7.9 vCPU-minutes."]}}